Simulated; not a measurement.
{"formula": "TiNi", "space_group": "Pm-3m", "property": "the elastic constants, and the bulk, shear and Young's moduli", "method": {"name": "small strains, starting from the crystal as relaxed in vdW-DF3-opt2", "program": "VASP 6.6.1", "run_in": "vdW-DF3-opt2", "as_run": ["VASP strained the relaxed crystal, in vdW-DF3-opt2."], "in_general": "The cell is strained slightly along each independent direction, its atoms are relaxed, and the elastic constants are read from the stresses, in the ground state's own method and magnetic order. The moduli are Hill's means for a dense polycrystal at 0 K. They say how a perfect crystal gives at first, and nothing of when it yields or breaks. Our DFT code, VASP or ABINIT gives the forces and stresses, and our own scripts fit the constants to them. Outside our DFT code they also relax the atoms, and they correct VASP's stress for its cutoff."}, "notes": ["VASP strained the relaxed crystal, in vdW-DF3-opt2."], "caution": "Some of these results are doubtful; see the notes after them.", "values": {"bulk_modulus_in_GPa": 172, "shear_modulus_in_GPa": 27, "Young's_modulus_in_GPa": 76}, "structure": {"cell": {"a": 2.984}, "sites": [["Ti", "1a", 0, 0, 0], ["Ni", "1b", 0.5, 0.5, 0.5]], "relaxed_in": "vdW-DF3-opt2", "starting_structure": "a calculated one from the Materials Project"}, "notes_on_the_results": {"notes": ["Elastic constants in GPa (atoms relaxed under strains of about 2%): C₁₁ = 187, C₁₂ = 165, C₄₄ = 47.8.", "A polycrystal, by Hill's mean: bulk modulus 172 GPa, shear modulus 26.6 GPa, Young's modulus 75.8 GPa, Poisson's ratio 0.43. The crystal is so anisotropic that the mean is only a rough guide, since Reuss's and Voigt's bounds put the shear modulus between 20.2 and 33.0 GPa."]}, "run_times": {"this_calculation": ["The learned potential PET-OMat, finite-difference Hessian to precondition DFT's relaxation, 2 runs (2 atoms): 1 s each on 4 vCPUs (AMD EPYC).", "VASP, vdW-DF3-opt2 relaxation in a fixed cell for the elastic constants, 2 runs (2 atoms, 27×27×27 k-mesh, 1 step): 3.5 to 4.8 min each on 16 vCPUs (AMD EPYC).", "Together these used 2.2 vCPU-hours."]}}